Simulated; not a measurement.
{"formula": "H2Te", "space_group": "P2_1/m", "property": "plasma frequency and Fermi velocity", "method": {"name": "r²SCAN+rVV10", "program": "The DFT code and BoltzTraP2 26.3.1", "known_error": "In our tests on 28 metals, its plasma frequencies missed the measured ones by 13% in the median and were mostly too high, most of all in the magnets Fe and FeSn, at 1.7 and 2.6 times the measured."}, "notes": ["BoltzTraP2 interpolated the bands from 9988 irreducible k-points. The sums over the Fermi surface are at 300 K, without spin–orbit coupling. The plasma frequency is Drude's, unscreened. All electrons are taken to have one mean free path λ, which isn't calculated. Correlations that make electrons heavier are left out."], "caution": "Some of these results are doubtful; see the notes after them.", "values": {"plasma_frequency_eV": 5.89, "rms_fermi_velocity_1e5_m_per_s": 14.0, "resistivity_times_mean_free_path_1e-16_ohm_m2": 20.3, "lowest_plasma_frequency_eV": 0.25, "highest_plasma_frequency_eV": 8.02, "resistivity_times_mean_free_path_along_best_axis_1e-16_ohm_m2": 12.4, "resistivity_times_mean_free_path_along_worst_axis_1e-16_ohm_m2": null}, "structure": {"cell": {"a": 3.11, "b": 5.395, "c": 6.882, "beta": 91.54}, "sites": [["H", "2e", 0.0671, 0.25, 0.1283], ["H", "2e", 0.9132, 0.25, 0.0432], ["Te", "2e", 0.5034, 0.25, 0.5819]], "relaxed_in": "r²SCAN+rVV10", "starting_structure": "a calculated one from the Alexandria database"}, "ground_state": {"method": "r²SCAN+rVV10", "program": "dft", "energy_above_hull_meV_per_atom": 62, "magnetic_order": "none"}, "notes_on_the_results": {"notes": ["The plasma frequency is 8.02 eV along a, 6.29 along b and 0.25 normal to the ab plane, with a root mean square of 5.89. On their own k-mesh, these sums have 0.13 states per eV and atom at the Fermi level.", "The resistivity times λ is 12.4 × 10⁻¹⁶ Ω m² along a, 14.9 along b and 9000 normal to the ab plane, with a harmonic mean of 20.3. A product of over 999 isn't given as a value, since it is only rough, and the k-mesh's noise can make it far too low.", "These figures aren't quite converged: between the two densest k-meshes that were used, the lowest, the middle and the highest plasma frequency differ by 0.08, 0.09 and 0.01 eV, and their root mean square by 1%."]}, "run_times": {"this_property": ["r²SCAN+rVV10 single point with band energies, 11 runs (6 atoms, 360 k-points): from 4 s (bands at 320 k-points) to 12 s (bands at 3,330 k-points) on 16 vCPUs, summing to 79 s.", "BoltzTraP2, band interpolation and Boltzmann transport, 3 runs (6 atoms, 3 bands): from 7 s (495 irreducible k-points) to 11 s (1,332 irreducible k-points) on 4 vCPUs (Intel Xeon), summing to 26 s.", "BoltzTraP2, band interpolation and Boltzmann transport, 2 runs (6 atoms, 3 bands): 32 s (3,636 irreducible k-points) and 4.1 min (9,988 irreducible k-points) on 32 vCPUs (Intel Xeon).", "Together these used 2.9 vCPU-hours."]}}